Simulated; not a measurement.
{"property": "XPS core-level shifts at a defect", "host": "monoclinic HfO₂", "formula": "HfO2", "space_group": "P2_1/c", "defect": "Al on a site of Hf next to an interstitial Cu", "symbol": "Al_Hf–Cu_i(+2)", "charge": 2, "series": ["Core-level shifts of Al in monoclinic HfO₂", "Core-level shifts of the host's atoms around a guest on a site of Hf next to an interstitial Cu in monoclinic HfO₂"], "method": "Every value is calculated by DFT, and not measured, in the plane-wave PAW program VASP 6.6.1. The cell has 144 sites, on a lattice from r²SCAN in our DFT code, with one mean-value k-point, a cutoff of 410 eV, a finer grid for the density than usual and the PAW files Al_GW, Cu, Hf_sv_GW and O. The start is the lowest state of this charge in an earlier search of many sites, shapes and spins, in r²SCAN and HSE06. Its relaxation is in the meta-GGA r²SCAN, as a closed shell. That state's bonds, charges and core levels are used to choose at most three atoms, within 5.5 Å of the defect. On that structure, r²SCAN, the screened hybrid HSE06 and the GGA PBEsol give each one's binding energy as the difference of two total energies (ΔSCF), without and with a whole core hole. Its electron leaves the cell, the valence electrons relax, and the atoms and the other core electrons are held. The hole has no spin, and there is no spin–orbit coupling. Such an energy holds a constant of the PAW file, so only its shift is given, from a reference in the same supercell. Our own code aligns each cell with the perfect one by its far atoms' core levels, and takes out the potential of a charged defect's images, as Kumagai and Oba's point charges (Phys. Rev. B 89, 195205) in the crystal's calculated static permittivity. Bader charges are from critic2, with the smooth valence density summed in the whole density's basins, so they can differ from all-electron ones. The warm-ups start from neutral atoms' density, which in a charged cell draws a harmless warning from VASP's mixer (BRMIX).", "definitions": "A positive shift is to a higher binding energy. It's that between two peaks of one sample, with one Fermi level, in the limit of few defects. A defect that moves the Fermi level also moves all the peaks together, which isn't counted. A charged defect's own potential is counted, with no screening by free carriers or by a nearby defect of the other sign. The initial-state part is from the Kohn–Sham core level in the ground state, and the screening part is the rest, which is negative where the electrons screen the hole better than at the reference. The final state is the one that an SCF with a closed shell reached, and there are no satellites, widths or intensities. Few atoms lie beside a dilute defect, so a shift doesn't show that its peak could be seen. A small v is a vacancy.", "lab_check": "This method missed its lab check, whose mark was a mean miss of 25%. On 36 shifts of a host's atom with one or two known bonds changed, r²SCAN's mean miss was 0.63 eV, or 56% of the measured shifts' mean size (59% in HSE06 and 52% in PBEsol). Of the 34 that were measured at 0.3 eV or more, it gave 33 the right sign and 1 almost no shift, but it gave the smaller shift of Si–H in silicon the wrong sign. All are lines of O, C, Si, Ge or As, so no metal's line was checked, and none was measured at a lone defect in a bulk crystal. They are of the same bond at a surface, at an interface or in a film, where its strain, screening and charge differ. Our shift was too large in 13 of the 14 where our defect was charged (mostly O–H), and too small in 15 of the 22 where it was neutral. On 6 shifts between two forms of a guest, mostly in heavily doped or implanted samples, r²SCAN's mean miss was 2.55 eV (89%), with every sign right. Most of that miss is from two shifts in SiO₂ between forms of opposite charge, which it made about 2.5 times too large.", "known_error": "In our tests in r²SCAN, a cell about twice as large moved 35 shifts at 16 charged defects by a mean 0.02 eV (1.5% of their mean size) and at most 0.08, and 12 shifts at 6 neutral ones by a mean 0.04 eV (6%) and at most 0.15, at a deep defect in silicon. A cutoff of 600 eV with harder PAW files for the light elements moved 20 shifts by a mean 0.01 eV (0.7%). Like atoms' core levels in the perfect cells differ by up to 0.04 eV, and mostly by under 0.01, so a shift of under 0.1 eV means little. Searching 61 defects again, with three times the random moves, found a lower state at 7 of their 183 stable charges (4%).", "notes": ["In our tests on a few gas molecules, the frozen core of this PAW file for Al put two Al 2p shifts a mean 0.15 eV (12%) off all-electron ΔSCF's in PySCF."], "lines": [{"line": "Al 2p", "atom": "Al1", "which": "the defect's own Al", "neighbours_in_r²SCAN": "6 O at 1.84 to 2.19 Å and 1 Cu at 2.52 Å", "Bader_charge_in_r²SCAN_e": 2.52, "against": "the line of Al_Hf(-1) in the same crystal", "shift_eV": {"r²SCAN": 0.62, "HSE06": 0.67, "PBEsol": 0.58}, "agreement_between_methods": "The three methods agree on the sign. They span 0.09 eV, or 14% of their mean size.", "parts_in_r²SCAN_eV": {"initial_state": 0.65, "screening": -0.03}, "alignment_and_images_included_in_r²SCAN_eV": 0.64, "reference_sites_in_r²SCAN": [{"neighbours": "6 O at 1.85 to 2.12 Å", "Bader_charge_e": 2.53}]}, {"line": "Cu 2p", "atom": "Cu2", "which": "the defect's own Cu", "neighbours_in_r²SCAN": "4 O at 1.81 to 1.85 Å, 1 Al at 2.52 Å and 1 Hf at 2.67 Å", "Bader_charge_in_r²SCAN_e": 1.16, "against": "the line of Cu_Hf(-3) in the same crystal", "no_value": {"r²SCAN": "With the core hole, the far atoms feel about half of the usual charge or less, by a rough test of ours. So unless a filled defect level is only polarised, the valence band may have given the defect much of an electron, leaving a hole spread over the cell, whose energy this cell can't give."}}, {"line": "O 1s", "atom": "O3", "which": "the O whose bonds the defect changes most, or one of several such, which is on or near a site of its own, 1.8 Å from the nearest part of the defect", "neighbours_in_r²SCAN": "1 Cu at 1.81 Å, 1 Al at 2.19 Å and 2 Hf at 2.26 to 2.28 Å", "Bader_charge_in_r²SCAN_e": -1.19, "against": "the line of O on the same kind of site in the perfect crystal", "note": "With the hole the lowest empty level lies only 0.15 eV in r²SCAN and 0.10 eV in PBEsol above the highest filled one, at this k-point, and the far atoms feel only part of the charge that they do of a hole in the perfect crystal (59% in r²SCAN). So some charge may have fallen towards that hole, or another final state may lie close by, and this shift is less sure.", "shift_eV": {"r²SCAN": 0.97, "HSE06": 1.16, "PBEsol": 0.92}, "shift_from_the_mean_line_of_all_its_sites_eV": {"r²SCAN": 0.73, "HSE06": 0.9, "PBEsol": 0.68}, "agreement_between_methods": "The three methods agree on the sign. They span 0.24 eV, or 24% of their mean size.", "parts_in_r²SCAN_eV": {"initial_state": 1.67, "screening": -0.7}, "alignment_and_images_included_in_r²SCAN_eV": 0.37, "reference_sites_in_r²SCAN": [{"share": 0.5, "neighbours": "4 Hf at 2.14 to 2.25 Å", "Bader_charge_e": -1.36, "shift_from_the_mean_eV": 0.24}, {"is_this_atom's": true, "share": 0.5, "neighbours": "3 Hf at 2.04 to 2.14 Å", "Bader_charge_e": -1.3, "shift_from_the_mean_eV": -0.24}]}], "structure_in_r²SCAN": {"shape": "One Al lies 0.49 Å from a 7-fold site of Hf, with 6 O at 1.84 to 2.19 Å and 1 Cu at 2.52 Å. One Cu lies between the sites, with 4 O at 1.81 to 1.85 Å, 1 Al at 2.52 Å and 1 Hf at 2.67 Å. Those two atoms are 2.52 Å apart.", "largest_force_eV_per_Å": 0.03, "triplet_above_the_closed_shell_at_this_structure_and_k_point_eV": 1.29, "nearest_and_most_shifted_atoms": {"columns": "atom, x, y and z (Å from the defect's middle), Bader charge (e), and initial-state shift (eV; Al 2p, Cu 2p, Hf 4f and O 1s) from its own site in the perfect crystal, or for one of the defect's own atoms from its reference", "rows": ["Al1 0.803 0.055 -0.972 +2.52 +0.65", "Cu2 -0.802 -0.055 0.972 +1.16 +8.17", "O3 -0.363 1.511 0.170 -1.19 +1.67", "O4 -1.399 -1.603 1.762 -1.19 +1.78", "O5 -0.026 0.781 -2.450 -1.39 +0.29", "O6 -0.898 -0.839 -0.695 -1.25 +1.66", "O7 1.745 -1.329 -1.755 -1.44 +0.36", "O8 -0.920 0.765 2.625 -1.18 +1.72", "O9 2.195 1.223 -1.421 -1.46 +0.20", "O10 1.349 -1.091 0.802 -1.42 +0.21", "Hf11 -2.868 -0.238 2.646 +2.62 +0.58", "O12 -3.288 1.220 1.143 -1.36 +0.48", "O13 1.979 1.426 1.313 -1.30 -0.35", "Hf14 0.375 2.424 2.120 +2.65 +0.37", "Hf15 -2.248 -2.478 -0.089 +2.67 +0.72", "Hf16 3.367 -0.228 -2.705 +2.67 +0.26", "Hf17 -2.208 2.789 -0.083 +2.66 +0.58", "O18 -3.736 1.292 3.767 -1.34 +0.55"]}, "references": {"Al_Hf(-1)": "One Al lies on a 7-fold site of Hf, with 6 O at 1.85 to 2.12 Å.", "Cu_Hf(-3)": "One Cu lies 0.73 Å from a 7-fold site of Hf, with 4 O at 1.96 to 2.48 Å."}, "primitive_cell_Å": ["5.1136 0.0000 -0.0068", "0.0000 5.1816 0.0000", "-0.8647 0.0000 5.2237"], "supercell_matrix": [[-1, 2, -1], [1, 2, 1], [2, -1, -1]], "nearest_image_Å": 12.4}, "run_times": ["r²SCAN relaxation in VASP, with core levels and a triplet's single point, 3 runs (144 to 145 atoms): 862 to 3,014 s each on 16 vCPUs (AMD EPYC, Intel Xeon).", "r²SCAN relaxation of the perfect cell in VASP, with core levels (144 atoms): 401 s on 16 vCPUs (AMD EPYC).", "r²SCAN single point in VASP, and its Bader charges in critic2, 4 runs (144 to 145 atoms): 417 to 771 s each on 16 vCPUs (AMD EPYC, Intel Xeon).", "r²SCAN single points without a core hole and with each, in VASP, from a semilocal warm-up, 4 runs (144 to 145 atoms): 305 to 1,140 s each on 16 vCPUs (AMD EPYC).", "HSE06 single point without a core hole, in VASP, from a semilocal warm-up, 3 runs (144 to 145 atoms): 1,253 to 2,226 s each on 16 vCPUs (AMD EPYC, Intel Xeon).", "HSE06 single point with a core hole, in VASP, from a semilocal warm-up, 5 runs (144 to 145 atoms): 1,078 to 2,029 s each on 16 vCPUs (AMD EPYC, Intel Xeon).", "PBEsol single points without a core hole and with each, in VASP, from a semilocal warm-up, 3 runs (144 to 145 atoms): 318 to 741 s each on 16 vCPUs (AMD EPYC, Intel Xeon).", "PBEsol single point without a core hole, in VASP, from a semilocal warm-up (144 atoms): 178 s on 16 vCPUs (AMD EPYC)."]}